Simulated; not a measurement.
{"formula": "Mn5B3", "space_group": "I4/mcm", "property": "magnetic moments under pressure", "method": {"name": "r²SCAN, from cells of slightly less and more volume with the shape and atoms relaxed, at 0 K", "program": "dft", "known_error": "In our tests of r²SCAN on three strongly magnetic metals, the net moment's fall with pressure was within 12% of the measured one in two of them, but three times too small in YFe₂, and in 29 crystals whose d ln m/d ln V was 1 or more, another meta-GGA found no magnetic order in half, and typically differed by a factor of two in the rest."}, "notes": ["r²SCAN can give V, Cr or Mn moments that are too large, or that the real metal lacks, and may then make it far too soft. In one test, on ten metals in which a third or more of the atoms were of those elements and had at least 1 μB, three bulk moduli were 24 to 43% below the measured ones, and the rest within 18%.", "The remaining notes are on the crystal's structure and ground state.", "r²SCAN can give a metal moments that are too large, or that the real one lacks, and can choose the wrong order."], "values": {"log_moment_slope_with_log_volume": 2.09, "hydrostatic_bulk_modulus_GPa": 193}, "structure": {"cell": {"a": 5.372, "c": 10.103}, "sites": [["Mn", "4c", 0, 0, 0], ["Mn", "16l", 0.1716, 0.6716, 0.1445], ["B", "4a", 0, 0, 0.25], ["B", "8h", 0.3813, 0.8813, 0]], "relaxed_in": "r²SCAN", "starting_structure": "a calculated one, made by putting other elements into a structure from the Materials Project or the Crystallography Open Database and relaxing it with the learned potential PET-OMat"}, "ground_state": {"method": "r²SCAN", "program": "dft", "energy_above_hull_meV_per_atom": 42, "magnetic_order": "ferromagnetic"}, "notes_on_the_results": {"notes": ["With 2% less and more volume (steps of 0.02 in ln V), and the shape and atoms relaxed, in the same magnetic order, the pressure changes by +4.12 and −3.60 GPa, which is a bulk modulus of 193 GPa. Each 1% of volume changes a by 0.31% and c by 0.38%.", "The integral of the spin density's size, which is 1.40 μB per atom, changes by −4.11% when squeezed and by +4.25% when stretched, so d ln m/d ln V is 2.09. The net moment changes by −0.165 and +0.187 μB per formula unit."]}, "run_times": {"this_property": ["r²SCAN relaxation in a fixed cell, 5 runs (16 atoms, 600 k-points, spin-polarised): from 20 s (1 step) to 42 s (4 steps) on 16 vCPUs (AMD EPYC), summing to 2.3 min."]}}